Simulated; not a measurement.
{"formula": "CrPd5Se", "space_group": "P4/mmm", "property": "magnetic ground state among collinear orders", "method": {"name": "r²SCAN", "program": "dft", "known_error": "On metals of V to Ni other than oxides and halides in our tests, it told rightly whether a magnet has a net moment or is an antiferromagnet in 82 of 96, made strong magnets' net moments 14% too large on average, and gave moments to 13 of 22 that have no magnetic order. Its competing phases and elements may have used any of our builds. Put on one zero, their energies agreed within 0.13 meV per atom in nine of ten, but about one magnetic run in fifty ended in another state."}, "notes": ["The moments are spins alone, and a site's is that within a sphere whose radius is about 0.4 of its atom's shortest bond.", "Plain r²SCAN's moments in the antiferromagnetic metals that we tested were about right where the measured ones are large, but 1 to 2 μB too high where those are about 2 μB or less. Plain r²SCAN also gives moments, small or large, to many metals that have no magnetic order."], "caution": "Some of these results are doubtful; see the notes after them.", "values": {"magnetic_order": "antiferromagnetic", "kind_of_order_is_decided_in_this_method": true, "net_moment_μB_per_formula_unit": 0.0, "site_moments_μB": {"Cr": [3.55, -3.55]}, "list_of_orders": [{"order": "the ground state's order (spins opposed in all of the Cr–Cr pairs at 3.96 Å and all at 7.08 Å)", "energy_meV_per_magnetic_atom": -50}, {"order": "spins opposed in all of the Cr–Cr pairs at 3.96 Å and none at 7.08 Å", "energy_meV_per_magnetic_atom": -32}, {"order": "parallel spins", "energy_meV_per_magnetic_atom": 0}, {"order": "spins opposed in half of the Cr–Cr pairs at 3.96 Å and all at 7.08 Å", "energy_meV_per_magnetic_atom": 25}]}, "structure": {"cell": {"a": 3.96, "c": 7.102}, "sites": [["Cr", "1a", 0, 0, 0], ["Pd", "1c", 0.5, 0.5, 0], ["Pd", "4i", 0, 0.5, 0.2733], ["Se", "1d", 0.5, 0.5, 0.5]], "relaxed_in": "r²SCAN", "starting_structure": "a calculated one from the Alexandria database"}, "ground_state": {"method": "r²SCAN", "program": "dft", "energy_above_hull_meV_per_atom": 45}, "notes_on_the_results": {"notes": ["By their coarse meshes of k-points, the list's energies can be several meV off.", "Spins are opposed in all of the Cr–Cr pairs at 3.96 Å and in none at 5.60 Å. The spins form alternating (111) layers, 2.6 Å apart.", "This is the lowest state found from six collinear starts. The list's distances and energies, per Cr, are from rougher runs with fewer k-points, on the structure relaxed from parallel spins. With the two compared states relaxed and with the full k-points, this state lies 50 meV per Cr below parallel spins. The list leaves out further states, from +25 up."]}}